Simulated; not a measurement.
{"formula": "Mg2Mo3O8", "space_group": "P6_3mc", "property": "Pockels effect", "method": {"name": "r²SCAN perturbation theory for χ⁽²⁾ and the Raman tensors, and r²SCAN+U (U = 2.7 eV on Mo) for the Born charges and the vibrations at Γ, in a clamped cell at 0 K and at low optical frequency", "program": "The DFT code, with our own scripts for combining those by Veithen, Gonze and Ghosez's formula", "known_error": "In our tests on ten bulk crystals with gaps over 1.5 eV in r²SCAN, a main entry was typically 16% from the measured one and 0.6 to 1.3 times it, but three or four times off against films of AlN and GaN, and other entries were rougher."}, "notes": ["r is in Voigt's notation, with x along a and z along c. Symmetry gives the entries that aren't listed, and all change sign in the inverted crystal.", "Each largest value is over all polarisations of the light and directions of the field. The field's sense, which isn't given, is the one that makes r positive, and its parts' signs follow that.", "A field E changes the refractive index n by −n³rE/2.", "The remaining notes are on the crystal's structure and ground state.", "In our tests on oxides, the gap in r²SCAN with a U missed measured ones by 0.5 eV on average, and was about as often too wide as too narrow.", "A U works against bonds between atoms of Mo or W, and favours moments in their place: in our tests with r²SCAN, it removed the pairs of MoO₂'s measured structure, and took the real La₂Mo₂O₇ from 9 to 67 meV per atom above the hull. This crystal has such bonds, so its energy above the hull is probably too high."], "values": {"largest_r_pm_per_V": 3.16, "largest_n3r_pm_per_V": 36.2, "largest_n3r_over_the_permittivity_along_the_field_pm_per_V": 3.6, "of_the_largest_r": {"light_polarised": "at θ = 45° from z, at any φ", "field": "at θ = 86° from z and at the light's φ", "electrons_part_pm_per_V": 1.16, "ions_part_pm_per_V": 2.0, "clamped_permittivity_along_the_field": 13.6, "vibrations_that_give_most": [{"frequency_cm-1": 201, "part_pm_per_V": 0.6, "kinetic_energy": "79% on Mo and 15% on O"}, {"frequency_cm-1": 485, "part_pm_per_V": 0.48, "kinetic_energy": "96% on O"}, {"frequency_cm-1": 273, "part_pm_per_V": 0.37, "kinetic_energy": "67% on O, 17% on Mo and 16% on Mg"}]}, "of_the_largest_n3r": {"light_polarised": "at θ = 60° from z, at any φ", "field": "at θ = 73° from z and at the light's φ", "refractive_index": 2.332, "r_pm_per_V": 2.85, "electrons_part_pm_per_V": 0.99, "ions_part_pm_per_V": 1.87, "vibrations_that_give_most": [{"frequency_cm-1": 201, "part_pm_per_V": 0.5, "kinetic_energy": "79% on Mo and 15% on O"}, {"frequency_cm-1": 485, "part_pm_per_V": 0.4, "kinetic_energy": "96% on O"}]}, "of_the_largest_n3r_over_the_permittivity": {"light_polarised": "at θ = 90° from z, at any φ", "field": "along c", "refractive_index": 2.545, "r_pm_per_V": 1.47, "electrons_part_pm_per_V": 0.69, "ions_part_pm_per_V": 0.77, "clamped_permittivity_along_the_field": 6.73, "vibrations_that_give_most": [{"frequency_cm-1": 353, "part_pm_per_V": 0.39, "kinetic_energy": "59% on Mg and 41% on O"}, {"frequency_cm-1": 809, "part_pm_per_V": 0.25, "kinetic_energy": "91% on O"}]}, "r_pm_per_V": {"r51": 3.15, "r13": 1.47, "r33": -1.05}, "electrons_parts_pm_per_V": {"r51": 1.22, "r13": 0.69, "r33": -2.45}, "ions_parts_pm_per_V": {"r51": 1.93, "r13": 0.77, "r33": 1.4}, "refractive_indices_for_light_polarised": {"across c": 2.545, "along c": 1.917}}, "structure": {"cell": {"a": 5.764, "c": 9.909}, "sites": [["Mg", "2b", "1/3", "2/3", 0], ["Mg", "2b", "1/3", "2/3", 0.4347], ["Mo", "6c", 0.1456, 0.8544, 0.6964], ["O", "2a", 0, 0, 0.0532], ["O", "2b", "1/3", "2/3", 0.8021], ["O", "6c", 0.1678, 0.8322, 0.3129], ["O", "6c", 0.4873, 0.5127, 0.5801]], "relaxed_in": "r²SCAN+U (U = 2.7 eV on Mo)", "starting_structure": "a measured one from the Crystallography Open Database"}, "ground_state": {"method": "r²SCAN+U", "program": "dft", "energy_above_hull_meV_per_atom": 68, "magnetic_order": "none"}, "notes_on_the_results": {"notes": ["The electrons' response keeps r²SCAN's own gap, which is about 2.0 eV on its k-mesh, though a mesh can miss the band edges. The cell is clamped, as above its acoustic resonances, so the part that a piezoelectric strain adds is left out.", "The third order and the refractive indices are calculated without the U, so their gap is usually narrower than the ground state's, and the electrons' response may be too large. With the U the electrons' mean linear susceptibility is 4.53, against 4.54 without it, which by Miller's rule would multiply χ⁽²⁾ by about 0.99. The clamped permittivity has the U, and so can be under n². The tests that give the known error had no crystal that needs a U."]}, "run_times": {"this_property": ["r²SCAN DFPT Raman tensors and χ⁽²⁾ with their ground state (26 atoms, 48 k-points, 144-point k-mesh for the field's response in a reduced basis): 27 min on 16 vCPUs (AMD EPYC).", "r²SCAN+U DFPT Γ-point phonons, permittivity and Born charges with their ground state (26 atoms, 75 k-points, 144-point k-mesh for the field's response in a reduced basis): 24 min on 16 vCPUs (Intel Xeon).", "Together these used 14 vCPU-hours."]}}